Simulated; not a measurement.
{"series": "Capture at the (0/-1) level of defects on a site of B in zinc-blende BAs", "what_changes": "the atom that is put in", "about": "These values are gathered from the members' own records, and the series may have further members that aren't given here. A pair of members is compared in the methods that have both. The methods disagree on it if two put it in opposite orders, each by more than any stated margin, and it's otherwise too close to tell if one is within that margin. Signs are counted likewise. A percentage is null where the mean size is within the margin. Agreement between methods doesn't show that they're right.", "quantities": [{"quantity": "the level above the valence band, in eV", "methods_and_checks": ["DFT, in supercells of 120 to 224 sites, with the screened hybrid HSE06, r²SCAN with 1/ε∞ of exact exchange (DD-r²SCAN), the middle-range hybrid HISS and plain r²SCAN. Each has its own band edges and its own curves, along the line between the two charges' minima. A small v is a vacancy. HSE06's levels passed their lab check, missing 55 measured ones, mostly in Si, Ge and GaN, by 0.13 eV on average (10% of the gap), while HISS's and r²SCAN's failed it. HSE06's differences within a host missed by 0.14 eV, nearly their own mean size, its only three in oxides were about 0.4 eV too shallow, and no gate oxide or silicon nitride was checked."], "members": [{"member": "v_B", "note": "Its own record has further notes.", "HSE06": 0.73, "DD-r²SCAN": 0.71, "r²SCAN": 0.43}, {"member": "Ti_B", "HSE06": 1.36, "DD-r²SCAN": 1.32, "HISS": 1.54, "r²SCAN": 1.05}, {"member": "V_B", "note": "Its own record has further notes. It's outside the gap in r²SCAN.", "HSE06": 1.62, "DD-r²SCAN": 1.66, "HISS": 1.74, "r²SCAN": 1.45}, {"member": "Cr_B", "note": "Its own record has further notes.", "HSE06": 1.12, "DD-r²SCAN": 1.2, "HISS": 1.18, "r²SCAN": 1.04}, {"member": "Mn_B", "DD-r²SCAN": 0.55}, {"member": "Fe_B", "note": "Its own record has further notes.", "HSE06": 0.55, "DD-r²SCAN": 0.67, "HISS": 0.53, "r²SCAN": 0.46}, {"member": "Co_B", "HSE06": 0.34, "DD-r²SCAN": 0.41, "HISS": 0.35, "r²SCAN": 0.37}, {"member": "Ni_B", "note": "Its own record has further notes.", "DD-r²SCAN": 0.66, "r²SCAN": 0.55}, {"member": "Cu_B", "note": "Its own record has further notes.", "HSE06": 0.43, "HISS": 0.52}]}, {"quantity": "the mean of the two charges' relaxation energies, in eV", "methods_and_checks": ["DFT, in supercells of 120 to 224 sites, with the screened hybrid HSE06, r²SCAN with 1/ε∞ of exact exchange (DD-r²SCAN), the middle-range hybrid HISS and plain r²SCAN. Each has its own band edges and its own curves, along the line between the two charges' minima. A small v is a vacancy. These missed their lab check: 20 in HSE06, mostly in GaN, were too large by 0.17 eV on average (53% of their mean), as an offset and not a factor, though changes within a host were good to 28%."], "members": [{"member": "v_B", "note": "Its own record has further notes.", "HSE06": 0.16, "DD-r²SCAN": 0.15, "HISS": 0.15, "r²SCAN": 0.09}, {"member": "Ti_B", "HSE06": 0.03, "DD-r²SCAN": 0.03, "HISS": 0.03, "r²SCAN": 0.03}, {"member": "V_B", "note": "Its own record has further notes.", "HSE06": 0.23, "DD-r²SCAN": 0.22, "HISS": 0.22, "r²SCAN": 0.19}, {"member": "Cr_B", "note": "Its own record has further notes.", "HSE06": 0.16, "DD-r²SCAN": 0.16, "HISS": 0.17, "r²SCAN": 0.14}, {"member": "Mn_B", "HSE06": 0.09, "DD-r²SCAN": 0.09, "HISS": 0.11, "r²SCAN": 0.07}, {"member": "Fe_B", "note": "Its own record has further notes.", "HSE06": 0.04, "DD-r²SCAN": 0.05, "HISS": 0.04, "r²SCAN": 0.05}, {"member": "Co_B", "HSE06": 0.08, "DD-r²SCAN": 0.08, "HISS": 0.09, "r²SCAN": 0.07}, {"member": "Ni_B", "note": "Its own record has further notes.", "HSE06": 0.16, "DD-r²SCAN": 0.16, "HISS": 0.16, "r²SCAN": 0.15}, {"member": "Cu_B", "note": "Its own record has further notes.", "HSE06": 0.1, "DD-r²SCAN": 0.09, "HISS": 0.13, "r²SCAN": 0.05}], "agreement": {"margin": 0.03, "all methods": {"on_each_member's_sign": {"agree": 8, "disagree": 0, "too_close_to_tell": 1}, "on_each_pair's_order": {"agree": 21, "disagree": 0, "too_close_to_tell": 15}}, "DD-r²SCAN against HSE06": {"on_each_member's_sign": {"agree": 8, "disagree": 0, "too_close_to_tell": 1}, "on_each_pair's_order": {"agree": 28, "disagree": 0, "too_close_to_tell": 8}, "mean_difference": -0.00222, "mean_absolute_difference_as_percent_of_the_mean_size": 3.8, "mean_absolute_difference_in_changes_between_members_as_percent_of_their_mean_size": 9.4}, "HISS against HSE06": {"on_each_member's_sign": {"agree": 8, "disagree": 0, "too_close_to_tell": 1}, "on_each_pair's_order": {"agree": 27, "disagree": 0, "too_close_to_tell": 9}, "mean_difference": 0.00556, "mean_absolute_difference_as_percent_of_the_mean_size": 8.6, "mean_absolute_difference_in_changes_between_members_as_percent_of_their_mean_size": 20.1}, "r²SCAN against HSE06": {"on_each_member's_sign": {"agree": 8, "disagree": 0, "too_close_to_tell": 1}, "on_each_pair's_order": {"agree": 23, "disagree": 0, "too_close_to_tell": 13}, "mean_difference": -0.0233, "mean_absolute_difference_as_percent_of_the_mean_size": 21.9, "mean_absolute_difference_in_changes_between_members_as_percent_of_their_mean_size": 38.8}}}, {"quantity": "the classical barrier to capturing an electron, in eV, where the level is in the gap and the curves give one under 2.5", "methods_and_checks": ["DFT, in supercells of 120 to 224 sites, with the screened hybrid HSE06, r²SCAN with 1/ε∞ of exact exchange (DD-r²SCAN), the middle-range hybrid HISS and plain r²SCAN. Each has its own band edges and its own curves, along the line between the two charges' minima. A small v is a vacancy. These missed their lab check: half of 16 in HSE06 were 0.12 to 2.3 eV where the measured activation energy is under 0.09, so a high one doesn't show that the real capture is slow."], "members": [{"member": "v_B", "note": "Its own record has further notes. HSE06's and DD-r²SCAN's rest on an extended curve."}, {"member": "Ti_B"}, {"member": "V_B", "note": "Its own record has further notes. DD-r²SCAN's and HISS's rest on an extended curve.", "HSE06": 0.0, "DD-r²SCAN": 0.0, "HISS": 0.07}, {"member": "Cr_B", "note": "Its own record has further notes. HSE06's, DD-r²SCAN's and HISS's rest on an extended curve."}, {"member": "Mn_B", "note": "HSE06's is over 2.5."}, {"member": "Fe_B", "note": "Its own record has further notes. HSE06's is over 2.5."}, {"member": "Co_B", "note": "HSE06's is over 2.5."}, {"member": "Ni_B", "note": "Its own record has further notes. HSE06's, DD-r²SCAN's and r²SCAN's rest on an extended curve."}, {"member": "Cu_B", "note": "Its own record has further notes. HSE06's is over 2.5."}]}, {"quantity": "the classical barrier to capturing a hole, in eV, where the level is in the gap and the curves give one under 2.5", "methods_and_checks": ["DFT, in supercells of 120 to 224 sites, with the screened hybrid HSE06, r²SCAN with 1/ε∞ of exact exchange (DD-r²SCAN), the middle-range hybrid HISS and plain r²SCAN. Each has its own band edges and its own curves, along the line between the two charges' minima. A small v is a vacancy. These missed their lab check: half of 16 in HSE06 were 0.12 to 2.3 eV where the measured activation energy is under 0.09, so a high one doesn't show that the real capture is slow."], "members": [{"member": "v_B", "note": "Its own record has further notes. HSE06's, DD-r²SCAN's, HISS's and r²SCAN's rest on an extended curve."}, {"member": "Ti_B", "note": "HSE06's is over 2.5."}, {"member": "V_B", "note": "Its own record has further notes. HSE06's is over 2.5."}, {"member": "Cr_B", "note": "Its own record has further notes. HSE06's, DD-r²SCAN's and HISS's rest on an extended curve."}, {"member": "Mn_B", "note": "HSE06's, DD-r²SCAN's, HISS's and r²SCAN's rest on an extended curve."}, {"member": "Fe_B", "note": "Its own record has further notes."}, {"member": "Co_B", "note": "HSE06's and DD-r²SCAN's rest on an extended curve."}, {"member": "Ni_B", "note": "Its own record has further notes. HSE06's is 0.3 to 0.5, by where the extension begins. DD-r²SCAN's and r²SCAN's rest on an extended curve. In HSE06 the range of the hole's barrier includes an extension from a point at which two orbitals seem to mix, which tends to be too high."}, {"member": "Cu_B", "note": "Its own record has further notes. HSE06's, DD-r²SCAN's and HISS's rest on an extended curve."}]}]}